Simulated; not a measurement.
{"formula": "SrTiSiO5", "space_group": "C2/c", "property": "band gap under pressure", "method": {"name": "r²SCAN, from cells of slightly less and more volume with the shape and atoms relaxed, at 0 K", "program": "dft", "known_error": "In our tests of r²SCAN on nine mostly stiff crystals without moments, the gap's dE/d ln V was on average 1.0 eV from the measured one and its dE/dP 7 meV per GPa, though a soft crystal's error per GPa can be many times that."}, "notes": ["The remaining notes are on the crystal's structure and ground state.", "In a wide-gap oxide of Ti, V, Nb, Ta, Mo or W, the gap in r²SCAN is typically 0 to 15% below the measured edge of absorption, by our tests."], "values": {"gap_slope_with_pressure_meV_per_GPa": 28.2, "gap_slope_with_log_volume_eV": -3.86, "least_direct_gap_slope_with_log_volume_eV": -4.44, "hydrostatic_bulk_modulus_GPa": 137}, "structure": {"cell": {"a": 6.701, "b": 8.917, "c": 7.115, "beta": 113.64}, "sites": [["Sr", "4e", 0, 0.3314, 0.25], ["Ti", "4a", 0, 0, 0], ["Si", "4e", 0, 0.6858, 0.25], ["O", "4e", 0, 0.0611, 0.25], ["O", "8f", 0.0929, 0.2091, 0.6133], ["O", "8f", 0.1892, 0.4262, 0.9047]], "relaxed_in": "r²SCAN", "starting_structure": "a calculated one from the Alexandria database"}, "ground_state": {"method": "r²SCAN", "program": "dft", "energy_above_hull_meV_per_atom": 4, "band_gap_eV": 3.33, "magnetic_order": "none"}, "notes_on_the_results": {"notes": ["With 2% less and more volume (steps of 0.02 in ln V), and the shape and atoms relaxed, the pressure changes by +2.84 and −2.64 GPa, which is a bulk modulus of 137 GPa. Each 1% of volume changes a by 0.48%, b by 0.23% and c by 0.40%, and the angles too.", "The r²SCAN gap changes by +77 meV when squeezed and by −78 meV when stretched, so dE/d ln V is −3.86 eV and dE/dP is 28.2 meV per GPa.", "The least direct gap changes by +88 meV when squeezed and by −89 meV when stretched, so its dE/d ln V is −4.44 eV and its dE/dP is 32.4 meV per GPa."]}, "run_times": {"this_property": ["r²SCAN relaxation in a fixed cell, 7 runs (16 atoms, 245 k-points): from 11 s (1 step) to 29 s (5 steps) on 16 vCPUs (Intel Xeon), summing to 2.3 min.", "r²SCAN single point with band energies, 2 runs (16 atoms, 48 k-points): 29 s (bands at 54 k-points) and 31 s (bands at 57 k-points) on 4 vCPUs (Intel Xeon).", "r²SCAN single point with band energies (16 atoms, 48 k-points, bands at 61 k-points): 6 s on 16 vCPUs (Intel Xeon).", "Together these used 43 vCPU-minutes."]}}